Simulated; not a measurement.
{"property": "energy of a planar fault in a random alloy", "host": "Ir", "host_structure": "fcc", "alloy": "Ir(1−x)Rh(x) at x = 0.25", "fault": "intrinsic stacking fault on (1 1 1)", "series": ["The intrinsic stacking fault on (1 1 1) in fcc Ir(1−x)Rh(x)"], "definition": "The energy is the excess over the same cell before it slips, for each unit of area. It's the mean over six planes, each slipped in turn, with no atoms changing places, and so with no segregation. The alloy is taken as random, in the host's structure, and needn't be stable so.", "method": "r²SCAN, with plane waves and PAW, in a leaning periodic cell of 72 atoms with no vacuum, and one fault in its 13 Å. The cell is a special quasirandom one of our own making, with as many guests in each plane, annealed so that their pairs, and the changes in those on slipping, are near a random alloy's. Its volume and atoms were relaxed. After each slip the atoms and the cell's height relaxed again. The plane waves faded out smoothly about a cutoff of 570 eV, with Gaussian smearing of 0.2 eV, and energies are taken to zero width. It was relaxed on 3×3×2 k-points, and its energy is on 6×6×4. The DFT code's search for lower electronic states ran on each final structure, on the coarser mesh, and included magnetic ones. PBEsol and RPBE repeated every slip as single points on r²SCAN's structures, at 360 and 360 eV. The structures were scaled by 0.996 for PBEsol and 1.011 for RPBE, which brings the pure host to that functional's own volume. There is no spin–orbit coupling, and no vibration or temperature. r²SCAN took 3 such cells, from different seeds, and the energy is their mean. The other methods took the first alone, and add r²SCAN's change from that to the mean. The details below are the first's.", "known_errors": "The changes from the pure host missed their check against six measured alloys, of Cu, Ag, Ni and Ge. All fell, as measured, but five fell too far, and the median error was 91% (19 mJ/m²). In Cu that can take the energy below zero, where the measured ones stay positive. The one semiconductor was GeSi, whose measured change is within its own error. Real alloys needn't be random. Denser k-meshes moved three metallic alloys' energies by about 2 mJ/m² or less, which is up to a third of a small one. Six pure metals in this short cell were within 3 mJ/m² of their own records, which is 16% for Ag. Dilute cells from different seeds can be alike, and then understate the error. ", "fault_energy_mJ_per_m2": {"r2SCAN": 387, "PBEsol": 348, "RPBE": 317}, "agreement": "The methods agree on the sign. They span 70, or 20% of their mean size.", "by_cell_r2SCAN_mJ_per_m2": [387, 388, 386], "by_slip_mJ_per_m2": {"r2SCAN": [388, 378, 385, 389, 388, 395], "PBEsol": [347, 340, 346, 351, 349, 355], "RPBE": [318, 310, 316, 319, 318, 324]}, "standard_deviation_of_single_slips_r2SCAN_mJ_per_m2": 5.6, "at_the_fault_r2SCAN": {"on_the_coarser_mesh_mJ_per_m2": 299, "expansion_along_the_normal_ang": 0.0, "bonds_across_a_plane": {"Ir–Ir": {"count": 20.3, "mean_ang": 2.725}, "Ir–Rh": {"count": 13.3, "mean_ang": 2.731}, "Rh–Rh": {"count": 2.3, "mean_ang": 2.738}}}, "before_the_slip_r2SCAN": {"a_ang": 3.834, "a_over_the_host's": 0.9971, "bonds_in_the_cell": {"Ir–Ir": {"count": 243.0, "mean_ang": 2.71}, "Ir–Rh": {"count": 162.0, "mean_ang": 2.712}, "Rh–Rh": {"count": 27.0, "mean_ang": 2.716}}, "mean_bader_charges_e": {"Ir": -0.03, "Rh": 0.1}, "cell_ang": [[8.133, -4.696, 0.0], [0.0, 9.391, 0.0], [0.0, 0.0, 13.282]], "atoms_ang": ["Ir 1.356 0.781 1.108", "Ir 2.717 3.127 1.112", "Ir 4.065 0.785 1.103", "Ir 5.420 3.135 1.099", "Rh 6.783 0.788 1.102", "Rh 0.003 7.822 1.113", "Ir 1.358 5.474 1.108", "Ir 2.707 -1.562 1.107", "Ir 4.066 5.477 1.102", "Ir 5.413 -1.561 1.114", "Rh 6.774 -3.911 1.105", "Ir 0.001 3.123 1.103", "Ir 2.704 1.561 3.327", "Ir 4.074 3.912 3.319", "Rh 5.425 1.570 3.319", "Rh 6.780 3.910 3.311", "Ir 0.010 6.264 3.329", "Ir 1.350 -0.784 3.320", "Rh 2.711 6.264 3.320", "Ir 4.068 -0.782 3.315", "Ir 5.427 -3.131 3.326", "Ir 6.778 -0.785 3.324", "Ir -0.001 1.558 3.319", "Ir 1.351 3.914 3.315", "Rh 0.011 0.007 5.542", "Ir 1.358 2.348 5.534", "Ir 2.711 -0.002 5.527", "Ir 4.067 2.350 5.533", "Ir 5.420 -0.008 5.544", "Rh 6.776 2.343 5.537", "Ir -0.001 4.706 5.527", "Ir 1.351 7.041 5.527", "Ir 2.704 4.695 5.544", "Ir 4.068 -2.350 5.537", "Rh 5.417 4.693 5.533", "Ir 6.777 -2.350 5.529", "Ir 1.355 0.789 7.754", "Ir 2.718 3.133 7.733", "Ir 4.072 0.790 7.746", "Ir 5.420 3.131 7.755", "Ir 6.783 0.781 7.753", "Rh -0.002 7.827 7.745", "Ir 1.356 5.481 7.747", "Rh 2.707 -1.556 7.750", "Ir 4.061 5.478 7.751", "Ir 5.420 -1.569 7.742", "Ir 6.774 -3.918 7.751", "Rh 0.004 3.120 7.749", "Rh 2.703 1.558 9.956", "Rh 4.073 3.916 9.961", "Ir 5.426 1.566 9.961", "Ir 6.784 3.909 9.967", "Ir 0.003 6.266 9.956", "Ir 1.351 -0.784 9.956", "Ir 2.707 6.269 9.961", "Ir 4.067 -0.787 9.966", "Ir 5.430 -3.128 9.955", "Ir 6.774 -0.782 9.964", "Ir 0.001 1.553 9.963", "Rh 1.352 3.920 9.968", "Rh 0.004 0.007 12.164", "Ir 1.352 2.352 12.178", "Rh 2.709 -0.006 12.180", "Ir 4.069 2.352 12.182", "Ir 5.418 0.001 12.165", "Ir 6.769 2.352 12.171", "Ir 0.000 4.705 12.180", "Rh 1.352 7.032 12.175", "Ir 2.710 4.692 12.170", "Ir 4.072 -2.355 12.175", "Ir 5.425 4.694 12.179", "Ir 6.780 -2.337 12.174"]}, "run_times": ["r²SCAN relaxation of the perfect crystal, in the DFT code (1 atoms): 14 s on 8 vCPUs (AMD EPYC).", "r²SCAN relaxation and single point of the perfect alloy, in the DFT code, 3 runs (72 atoms): 1,033 to 1,112 s each on 16 vCPUs (AMD EPYC).", "r²SCAN relaxation and single point of the alloy, slipped on one plane, in the DFT code, 18 runs (72 atoms): 787 to 1,328 s each on 16 vCPUs (AMD EPYC).", "PBEsol search for the perfect crystal's volume, in the DFT code (1 atoms): 5 s on 8 vCPUs (AMD EPYC).", "PBEsol single points on r²SCAN's structures, in the DFT code, 7 runs (72 atoms): 203 to 328 s each on 16 vCPUs (AMD EPYC).", "RPBE search for the perfect crystal's volume, in the DFT code (1 atoms): 4 s on 8 vCPUs (AMD EPYC).", "RPBE single points on r²SCAN's structures, in the DFT code, 7 runs (72 atoms): 213 to 274 s each on 16 vCPUs (AMD EPYC)."]}